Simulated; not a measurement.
{"property": "capture of carriers at a defect's level", "host": "zinc-blende GaAs", "formula": "GaAs", "space_group": "F-43m", "defect": "P on a site of Ga", "symbol": "P_Ga", "level": "(+2/+1)", "series": ["Capture at the levels of P_Ga in zinc-blende GaAs", "Capture at the (+2/+1) level of P_Ga in zinc-blende GaAs, alone and with a neighbouring defect", "Capture at the (+2/+1) level of defects on a site of Ga in zinc-blende GaAs", "Capture at the (+2/+1) level of P on a cation's site, in several hosts"], "method": "Every value is calculated by DFT, and not measured, in our plane-wave PAW DFT code. Each is under its method's name: the screened hybrid HSE06; DD-r²SCAN, which is r²SCAN with a share of 1/ε∞ = 0.086 of unscreened exact exchange; the middle-range hybrid HISS; or plain r²SCAN, whose gap is too narrow. The cell has 216 sites, on r²SCAN's lattice, with one mean-value k-point and smooth cutoffs centred on 300 eV (HSE06 and HISS) and 360 eV (DD-r²SCAN and r²SCAN). The defect's runs and the band edges take large frozen cores for As. Each charge's start came from a search of many sites, shapes and spins in r²SCAN and HSE06. HSE06 relaxed those starts. To find two states that a downhill path joins, one charge's structure is then given the other charge and relaxed. Each method relaxed both states at those spins, and followed each along the line through the minima, with closed shells kept unpolarised. Lower electronic states were searched for at both minima's structures, and not at the other points. The points take a looser SCF tolerance than the default, which moved a test's energy by under 0.2 meV. Where the carrier leaves its orbital on the defect, the difference of the two curves is extended as a straight line. Levels have Kumagai and Oba's correction (Phys. Rev. B 89, 195205), and count from that method's own band edges. The ions beyond the cell are added, as a second vibration that a point charge displaces, to the relaxation energies, Huang–Rhys factors, light, barriers and cross-sections. Cross-sections follow Alkauskas, Yan and Van de Walle (Phys. Rev. B 90, 075202), on each method's anharmonic curves. All take HSE06's electron–phonon coupling with the bands within 26 meV of the edge, uncorrected for the cell's charge, and a point charge's Sommerfeld factor at HSE06's harmonic mean mass. That analysis is by our own code. There is no spin–orbit coupling, dispersion term, vibrational entropy or narrowing of the gap by vibrations.", "lab_check": {"result": "This kind missed most of the marks that were set before it was compared with measurements. Only its levels passed. The figures are HSE06's, mostly for Si, Ge and GaN, and no gate oxide or silicon nitride was checked.", "levels": "Passed in HSE06 and DD-r²SCAN, and missed in the other two. 55 of 57 were found, and missed by 0.13 eV on average (10% of the gap), and by up to 0.67. DD-r²SCAN's missed by 0.13, HISS's by 0.18 and r²SCAN's by 0.28. Differences within a host missed by 0.14 eV, which is 90% of their mean size, though those over 0.2 eV had the right sign in 93% of pairs. The only three in oxides (Ga₂O₃ and ZnO) were all about 0.4 eV too shallow (34 to 71% of their depth). HSE06's gaps of GaN and AlN are 8% too narrow, and the other hybrids' 5 to 16% too wide. Oxides' gaps may be further off.", "relaxation_energies": "Missed. 20 were too large by 0.17 eV on average (53% of the measured mean), as an offset and not a factor, and the other hybrids' were larger still. In GaN about 0.07 eV of that comes from how the measured ones are defined. Changes within a host were good to 28%, and those over 0.1 eV had the right sign in 96% of pairs. Ten phonon energies were 37% too low, largely as they leave out the ions beyond the cell.", "light": "Missed. All 16 energies were too low, by 0.45 eV on average (17%; DD-r²SCAN's missed by 12% and HISS's by 11%) and by up to 1.3 in ZnO, though changes over 0.2 eV within a host all had the right sign. Ten widths in GaN were within 11% on average, but their order was unreliable.", "cross_sections": "Missed badly. 30 of 44 got a value. The 16 that release under three times their relaxation energy were off by a median factor of 10, and by up to 10⁵. The other 14 were off by a median factor of about 6,000, and by up to 10¹⁰ or more, nearly all too low, as were all 7 at attractive centres.", "barriers": "Missed. The cross-sections' own had a value for only 11, which missed by 0.02 eV on average, or as much as their size. Of the 16 classical barriers on the curves, 8 were under 0.1 eV, and the rest were 0.12 to 2.3 eV. So a high barrier or a small cross-section here doesn't show that the real capture is slow."}, "known_error": "A random sample, of 69 levels of 25 defects, was repeated in HSE06 in a cell about twice as large, at one k-point. In gaps over 2 eV the levels moved by 0.3% of the gap on average, the relaxation energies by 1.5% of their mean and the barriers by 5% of theirs. In narrower gaps those were 1.3%, 7% and 27%, the last mostly in a few cases. Cross-sections typically moved under twofold, but at worst by over 10⁵ (in Ge). By the later, fuller set of those repeats, about one in nine distances between the minima, and one in seven Huang–Rhys factors, moved by 10% or more. Searching 26 crossings in all coordinates changed their barriers by about 20% of their mean, and lowered 5 by over 0.1 eV. In a small cell, VASP's HSE06 repeated 172 sums of the two relaxation energies to 0.3% of their mean in the wider gaps, and to 0.5% in the narrower. In one more it ended in another electronic state, and was 55% higher. A barrier that rests on an extended curve is rough. Searching 47 defects again, with three times the random moves, found a state that was over 0.1 eV lower at 5 of their 154 stable charges (3%), all in oxides.", "definitions": "Q is the mass-weighted distance along the straight line from the higher charge's minimum (x = 0) to the lower's (x = 1). A charge's relaxation energy is its energy at the other's structure above its own minimum. Its phonon energy is from the cell's curvature along Q about that minimum, and its Huang–Rhys factor counts the phonons in its relaxation. A barrier on the curves is the least classical energy at which the two states meet, with the carrier at its band's edge. Tunnelling or a crossing off the line can make a real activation energy far lower, and a repulsive centre's field adds to it. Marcus's is (released − λ)²/4λ, for the mean relaxation energy λ, where the two are within twofold. A capture is inverted if it releases more than the final charge's relaxation energy. Light's energies are vertical ones, between the level and that band's edge. They're given where they lie in the gap and both charges keep the carrier on the defect, and don't show that it glows. A width is at half height, for a Gaussian. It takes one vibration along the line for all those in the cell, and so is narrower than they would give wherever soft and stiff ones both take part. A cross-section is for direct capture by many phonons alone, into one final structure, and is the coefficient over √(3kT/m), with the density-of-states mass. It leaves out capture through excited or hydrogen-like states, other vibrations, Auger capture and light, so a real one can be far larger. The carrier is taken to be in its band, though many oxides trap holes by themselves. A host's atom between the sites, with an empty site beside it, has sometimes just swung aside by about 1 Å, with its bonds whole. A small v is a vacancy.", "notes_with_values_in_HSE06_unless_they_name_another_method": ["Some of these results are doubtful; see the notes after them."], "band_gap_eV": {"HSE06": 1.35, "DD-r²SCAN": 1.35, "HISS": 1.72, "r²SCAN": 0.96}, "level_above_valence_band_eV": {"HSE06": 0.72, "DD-r²SCAN": 0.65, "HISS": 0.94, "r²SCAN": 0.43}, "distance_between_the_minima_u½Å": {"HSE06": 2.1, "DD-r²SCAN": 2.16, "HISS": 2.21, "r²SCAN": 2.08}, "longest_move_of_an_atom_Å": {"HSE06": 0.1, "DD-r²SCAN": 0.1, "HISS": 0.11, "r²SCAN": 0.1}, "part_of_each_relaxation_energy_from_ions_beyond_the_cell_eV": 0.01, "states": [{"charge": 2, "net_spin_μB": 0, "structure_in_HSE06": "One P lies on a 4-fold site of Ga, with 4 As at 2.38 Å.", "relaxation_energy_eV": {"HSE06": 0.19, "DD-r²SCAN": 0.2, "HISS": 0.22, "r²SCAN": 0.18}, "phonon_energy_meV": {"HSE06": 19, "DD-r²SCAN": 19, "HISS": 19, "r²SCAN": 18}, "Huang_Rhys_factor": {"HSE06": 9.9, "DD-r²SCAN": 10.0, "HISS": 11.0, "r²SCAN": 9.5}}, {"charge": 1, "net_spin_μB": 1, "structure_in_HSE06": "One P lies on a 4-fold site of Ga, with 4 As at 2.42 to 2.46 Å.", "relaxation_energy_eV": {"HSE06": 0.19, "DD-r²SCAN": 0.19, "HISS": 0.21, "r²SCAN": 0.18}, "phonon_energy_meV": {"HSE06": 18, "DD-r²SCAN": 18, "HISS": 18, "r²SCAN": 18}, "Huang_Rhys_factor": {"HSE06": 9.9, "DD-r²SCAN": 10.0, "HISS": 11.0, "r²SCAN": 9.6}}], "electron_capture": {"reaction": "P_Ga(+2) + e⁻ → P_Ga(+1)", "centre": "attractive", "energy_released_eV": {"HSE06": 0.63, "DD-r²SCAN": 0.7, "HISS": 0.78, "r²SCAN": 0.53}, "barrier_rests_on_an_extended_curve_in": "HSE06, DD-r²SCAN, HISS and r²SCAN", "barrier_on_the_curves_eV": {"HSE06": 0.34, "DD-r²SCAN": 0.43, "HISS": 0.55, "r²SCAN": 0.23}, "Marcus's_barrier_eV": {"HSE06": 0.25, "DD-r²SCAN": 0.32, "HISS": 0.36, "r²SCAN": 0.17}, "emitted_light_eV": {"HSE06": 0.44, "DD-r²SCAN": 0.5, "HISS": 0.56, "r²SCAN": 0.35}, "its_width_at_0_K_eV": {"HSE06": 0.14, "DD-r²SCAN": 0.14, "HISS": 0.15, "r²SCAN": 0.13}, "absorbed_light_that_frees_the_carrier_eV": {"HSE06": 0.82, "DD-r²SCAN": 0.9, "HISS": 1.0, "r²SCAN": 0.71}, "doubts_on_the_cross_section": "In HSE06 the capture releases over three times its relaxation energy, where one vibration gives far too little, and other routes usually take over. An attractive centre often captures much faster through its hydrogen-like states.", "direct_multiphonon_cross_section_at_300_K_cm²": {"HSE06": 3.8e-17, "DD-r²SCAN": 4.3e-18, "HISS": 3e-19, "r²SCAN": 8.3e-16}, "its_range_among_the_hybrids_in_decades": 2.1, "in_HSE06": {"coupling_eV_per_u½Å": 0.046, "coupling_taken_at": "P_Ga(+1)", "Sommerfeld_factor_at_300_K": 5.9, "coefficient_at_300_K_cm³_per_s": 1.8e-09, "cross_section_cm²": {"150 K": 1.4e-18, "450 K": 2.8e-16}, "its_activation_energy_near_300_K_eV": 0.13}}, "hole_capture": {"reaction": "P_Ga(+1) + h⁺ → P_Ga(+2)", "centre": "repulsive", "energy_released_eV": {"HSE06": 0.72, "DD-r²SCAN": 0.65, "HISS": 0.94, "r²SCAN": 0.43}, "barrier_on_the_curves_eV": {"HSE06": 0.4, "DD-r²SCAN": 0.29, "HISS": 0.66, "r²SCAN": 0.09}, "Marcus's_barrier_eV": {"HSE06": 0.37, "DD-r²SCAN": 0.26, "HISS": 0.61, "r²SCAN": 0.09}, "emitted_light_eV": {"HSE06": 0.53, "DD-r²SCAN": 0.45, "HISS": 0.72, "r²SCAN": 0.25}, "its_width_at_0_K_eV": {"HSE06": 0.14, "DD-r²SCAN": 0.14, "HISS": 0.16, "r²SCAN": 0.14}, "absorbed_light_that_frees_the_carrier_eV": {"HSE06": 0.91, "DD-r²SCAN": 0.85, "HISS": 1.15, "r²SCAN": 0.61}, "doubts_on_the_cross_section": "In HSE06 the capture releases over three times its relaxation energy, where one vibration gives far too little, and other routes usually take over. With the coupling at P_Ga(+1) instead, HSE06 gives 7.3e-23 cm².", "direct_multiphonon_cross_section_at_300_K_cm²": {"HSE06": 9.8e-22, "DD-r²SCAN": 2e-20, "HISS": 1.1e-24, "r²SCAN": 4.7e-18}, "its_range_among_the_hybrids_in_decades": 4.3, "in_HSE06": {"coupling_eV_per_u½Å": 0.0025, "coupling_taken_at": "P_Ga(+2)", "Sommerfeld_factor_at_300_K": 0.13, "coefficient_at_300_K_cm³_per_s": 1.5e-14, "cross_section_cm²": {"150 K": 3e-24, "450 K": 2.5e-20}, "its_activation_energy_near_300_K_eV": 0.22}}, "agreement_between_methods": {"the_level_lies": {"in the gap's upper half": "HSE06 and HISS", "in the gap's lower half": "DD-r²SCAN and r²SCAN"}, "the_lower_barrier_on_the_curves_is": {"the electron's": "HSE06 and HISS", "the hole's": "DD-r²SCAN and r²SCAN"}, "the_electron's_capture_is": {"inverted": "HSE06, DD-r²SCAN, HISS and r²SCAN"}, "the_hole's_capture_is": {"inverted": "HSE06, DD-r²SCAN, HISS and r²SCAN"}, "range_of_λ_among_the_hybrids_as_percent_of_its_mean": 13}, "atoms_in_HSE06": {"orbital_that_takes_the_carrier": "By Löwdin's projections at x = 0.5 and one k-point, which can make like atoms differ, it has 17% on P1 (mostly s), 13% on As3 (mostly p), 13% on As2 (mostly p), 13% on As1 (mostly p) and 8% on As4 (mostly p), and 9% on the half of the atoms that is furthest from the defect.", "bonds_and_near_distances_that_change_most_Å_from_+2_to_+1": ["As3–P1 2.376 → 2.463", "As2–P1 2.376 → 2.460", "As1–P1 2.376 → 2.459", "Ga2–As3 2.529 → 2.478", "Ga3–As3 2.529 → 2.478", "Ga1–As2 2.529 → 2.479"], "columns": "atom | place at x = 0, in Å from the defect's middle | move to x = 1, in Å | moments at x = 0 and 1, in μB | Bader charges likewise", "nearest_atoms": ["P1 | 0.00 0.00 0.00 | 0.01 -0.01 0.01 | 0.00 0.10 | -0.18 -0.06", "As1 | 1.37 -1.37 -1.37 | 0.04 -0.04 -0.08 | 0.00 0.14 | -0.45 -0.55", "As2 | 1.37 1.37 1.37 | 0.04 0.08 0.04 | 0.00 0.15 | -0.45 -0.55", "As3 | -1.37 -1.37 1.37 | -0.08 -0.04 0.04 | 0.00 0.15 | -0.45 -0.55", "As4 | -1.37 1.37 -1.37 | -0.01 0.01 -0.01 | 0.00 0.08 | -0.46 -0.53", "Ga1 | 2.84 2.84 -0.06 | 0.01 0.01 0.03 | 0.00 0.01 | 0.81 0.81", "Ga2 | -2.84 -2.85 -0.06 | -0.01 -0.01 0.03 | 0.00 0.01 | 0.81 0.81", "Ga3 | -2.84 0.06 2.85 | -0.01 -0.03 0.01 | 0.00 0.01 | 0.81 0.81"]}, "curves_in_HSE06": {"columns": "x | Q in u½Å | the cell's energy in eV above its own minimum, of P_Ga(+2) | of P_Ga(+1). Brackets mark a point that the curve leaves out, as one charge's electrons are changing their state there or before it, and a dash one that wasn't obtained.", "points": ["-3.42 | -7.17 | 2.626 | –", "-2.58 | -5.42 | 1.421 | –", "-1.74 | -3.66 | 0.619 | (1.290)", "-0.87 | -1.84 | 0.148 | 0.604", "0.00 | 0.00 | 0.000 | 0.171", "0.25 | 0.52 | 0.011 | 0.096", "0.50 | 1.05 | 0.045 | 0.043", "0.75 | 1.57 | 0.101 | 0.011", "1.00 | 2.10 | 0.178 | 0.000", "1.91 | 4.00 | 0.623 | 0.139", "2.88 | 6.05 | 1.379 | 0.597", "3.89 | 8.17 | 2.437 | 1.396", "4.96 | 10.41 | (3.796) | 2.595"]}, "host_crystal": {"primitive_cell_Å": ["2.8340 -2.8341 0.0000", "-2.8340 0.0000 -2.8340", "2.8340 2.8341 0.0000"], "supercell_matrix": [[3, 6, 3], [3, 0, 3], [3, 0, -3]], "nearest_image_Å": 17, "means_over_directions_in_r²SCAN": {"optical_permittivity": 11.67, "static_permittivity": 13.6, "mean_longitudinal_optical_phonon_meV": 36}, "masses_of_one_band_and_valley_in_HSE06": {"electron": {"density_of_states": 0.061, "harmonic_mean": 0.061}, "hole": {"density_of_states": 0.58, "harmonic_mean": 0.13}}}, "notes_on_the_results": {"notes_with_values_in_HSE06_unless_they_name_another_method": ["In this host bonds that should be equal can come out slightly unequal. "]}, "run_times": ["HSE06 relaxation and search for lower electronic states in our DFT code, 3 runs (216 atoms): 24 to 29 s each on one H100.", "HSE06 in our DFT code: both charges' relaxations, the points of both curves, and the searches for lower electronic states (216 atoms): 231 s on one H100.", "HSE06 relaxation of the perfect supercell, and band edges in the primitive cell, in our DFT code (216 atoms): 13 s on one H200.", "HSE06 electron–phonon couplings with the band edges in our DFT code (216 atoms): 179 s on one H100.", "DD-r²SCAN in our DFT code: both charges' relaxations, the points of both curves, and the searches for lower electronic states (216 atoms): 313 s on one H100.", "DD-r²SCAN relaxation of the perfect supercell, and band edges in the primitive cell, in our DFT code (216 atoms): 17 s on one H100.", "HISS in our DFT code: both charges' relaxations, the points of both curves, and the searches for lower electronic states (216 atoms): 278 s on one H100.", "HISS relaxation of the perfect supercell, and band edges in the primitive cell, in our DFT code (216 atoms): 24 s on one H100.", "r²SCAN in our DFT code: both charges' relaxations, the points of both curves, and the searches for lower electronic states (216 atoms): 2,134 s on 32 vCPUs (Intel Xeon).", "r²SCAN relaxation of the perfect supercell, and band edges in the primitive cell, in our DFT code (216 atoms): 34 s on 32 vCPUs (AMD EPYC)."]}